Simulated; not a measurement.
{"formula": "Cs2NbSCl5", "space_group": "I4mm", "property": "Bader charges", "method": {"name": "r²SCAN+rVV10, with Bader's analysis of the density", "program": "our DFT code", "known_error": "In our tests on over 100 crystals, our DFT code's and VASP's mean charges of an element differed by 0.01 e in the median, and by about 0.3 e at most, in perchlorates, where our DFT code's match a calculation with all the electrons."}, "notes": ["Sites are numbered by element in the order of the structure's list, and are given only where an element's atoms differ by 0.05 e or more.", "A Bader charge is not an oxidation state: in a salt it's usually smaller, and in an alloy it also counts how the atoms share the space.", "Our own script averages the atoms' charges, and gives any maximum of the density on a bond between two like atoms of a non-metal or metalloid to those atoms.", "The remaining notes are on the crystal's structure and ground state.", "The gap of a halide in r²SCAN+rVV10 is typically 25 to 35% too narrow, by our tests."], "values": {"mean_charges_e": {"Cs": 0.87, "Nb": 2.29, "S": -0.75, "Cl": -0.66}, "charges_of_unlike_sites_e": {"Cl1": -0.73, "Cl2": -0.64}, "mean_basin_volumes_Å3": {"Cs": 35.1, "Nb": 11.3, "S": 31.8, "Cl": 30.6}}, "structure": {"cell": {"a": 7.179, "c": 10.374}, "sites": [["Cs", "4b", 0, 0.5, 0], ["Nb", "2a", 0, 0, 0.2287], ["S", "2a", 0, 0, 0.0172], ["Cl", "2a", 0, 0, 0.4798], ["Cl", "8c", 0.2371, 0.2371, 0.2525]], "relaxed_in": "r²SCAN+rVV10", "starting_structure": "a calculated one from the Alexandria database"}, "ground_state": {"method": "r²SCAN+rVV10", "program": "our DFT code", "energy_above_hull_meV_per_atom": 0, "magnetic_order": "none"}, "run_times": {"this_property": ["Our DFT code, r²SCAN+rVV10 single point with Bader charges (9 atoms, 144 k-points): 34 s on 4 vCPUs (Intel Xeon)."]}}